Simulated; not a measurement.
{"formula": "V6WCr5", "space_group": "Cmmm", "property": "Bader charges", "method": {"name": "r²SCAN, with Bader's analysis of the density", "program": "our DFT code", "known_error": "In our tests on over 100 crystals, our DFT code's and VASP's mean charges of an element differed by 0.01 e in the median, and by about 0.3 e at most, in perchlorates, where our DFT code's match a calculation with all the electrons."}, "notes": ["Sites are numbered by element in the order of the structure's list, and are given only where an element's atoms differ by 0.05 e or more.", "A Bader charge is not an oxidation state: in a salt it's usually smaller, and in an alloy it also counts how the atoms share the space.", "Our own script averages the atoms' charges, and gives any maximum of the density on a bond between two like atoms of a non-metal or metalloid to those atoms.", "Electrons between the atoms, as in an electride, count as an atom's unless the density has a maximum there.", "The values leave out spin–orbit coupling.", "The remaining notes are on the crystal's structure and ground state.", "r²SCAN puts the magnetic metals Cr, Fe and Co too low in energy beside many of their compounds, so one that has been made can seem unstable, most of all where that element is among its competing phases.", "r²SCAN can give a metal moments that are too large, or that the real one lacks, and can choose the wrong order."], "structure": {"cell": {"a": 4.184, "b": 12.579, "c": 5.92}, "sites": [["V", "4k", 0, 0, 0.2566], ["V", "8n", 0, 0.331, 0.2537], ["W", "2b", 0.5, 0, 0], ["Cr", "2c", 0.5, 0, 0.5], ["Cr", "4i", 0, 0.169, 0], ["Cr", "4j", 0, 0.1674, 0.5]], "relaxed_in": "r²SCAN", "starting_structure": "a calculated one from the Alexandria database"}, "values": {"mean_charges_e": {"V": 0.51, "W": -1.24, "Cr": -0.37}, "charges_of_unlike_sites_e": {"Cr1": -0.32, "Cr2": -0.29, "Cr3": -0.46}, "mean_basin_volumes_Å3": {"V": 11.2, "W": 19.9, "Cr": 13.7}}, "ground_state": {"method": "r²SCAN", "program": "our DFT code", "energy_above_hull_meV_per_atom": 59, "magnetic_order": "ferrimagnetic"}, "run_times": {"this_property": ["Our DFT code, r²SCAN single point with Bader charges (12 atoms, 560 k-points, spin-polarised): 66 s on 16 vCPUs (AMD EPYC)."]}}